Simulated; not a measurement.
{"formula": "BaSn2S5", "space_group": "Pccn", "property": "the band gap in LAK, TASK, mTASK or HLE17, semilocal stand-ins for a hybrid", "method": {"name": "a meta-GGA made for gaps, starting from the crystal as relaxed in r²SCAN+rVV10", "program": "VASP 6.6.1", "settings": {"functional": "HLE17"}, "run_in": "HLE17", "in_general": "Each meta-GGA is self-consistent on the ground state's structure and magnetic order, without spin–orbit coupling. Against measured gaps, our mean signed errors for s–p semiconductors and for insulators over 4.5 eV were: TASK +0.1 and −0.5 eV, mTASK +0.4 and +0.5, LAK −0.2 and −2.4, HLE17 −0.3 and −1.7, and r²SCAN −0.6 and −2.5. All were low for oxides with empty d shells, and TASK averaged −0.7 in oxides and fluorides. VASP gives the levels, and our own scripts find the band edges. Any check in GPAW calls Libxc through a wrapper of our own for LAK and HLE17, and makes some of its PAW files afresh.", "caveats": ["HLE17's authors scaled its exchange and correlation empirically, partly to match semiconductors' measured band gaps, and this crystal may have been among those used."]}, "values": {"band_gap_in_HLE17_in_eV": 1.86, "excess_of_the_least_direct_gap_over_the_band_gap_in_HLE17_in_eV": 0.06}, "structure": {"cell": {"a": 6.673, "b": 10.693, "c": 11.352}, "sites": [["Ba", "4c", 0.25, 0.25, 0.1979], ["Sn", "8e", 0.2463, 0.5597, 0.4716], ["S", "4d", 0.25, 0.75, 0.3438], ["S", "8e", 0.0499, 0.5287, 0.6505], ["S", "8e", 0.0708, 0.1357, 0.4364]], "relaxed_in": "r²SCAN+rVV10", "starting_structure": "a measured one from the Crystallography Open Database"}, "notes_on_the_results": {"notes": ["Band gap in HLE17, by VASP, on the structure that r²SCAN+rVV10 gave: 1.86 eV, indirect, from a point near k = (0, 0, 0.39) to Γ. At their nearest, the two edges' k-points lie 0.22 Å⁻¹ apart. The least direct gap is 1.92 eV, at Γ. Here k is in the reciprocal axes of the conventional cell.", "Band gap in r²SCAN+rVV10 itself, by our DFT code in the ground state: 1.97 eV, indirect, from a point near k = (0, 0, 0.39) to Γ."]}, "run_times": {"this_calculation": ["VASP, HLE17 ground state and band-edge search (32 atoms, 12 k-points): 72 min on 16 vCPUs (AMD EPYC)."]}}